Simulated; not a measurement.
{"formula": "CoTa2O6", "space_group": "P4_2/mnm", "property": "lattice thermal conductivity", "of": {"temperature_K": 300}, "method": {"name": "the phonons' Boltzmann equation with three-phonon, four-phonon and isotope scattering but none by spins, and wave-like tunnelling between branches, on forces from r²SCAN+U", "program": "The DFT code, phono3py 4.13 and FourPhonon 1.3, with our own scripts for the force constants", "known_error": "In our test of r²SCAN near 300 K on 44 crystals that are bonded in three dimensions, it lay typically 13% above single crystals' measured values and 50% above polycrystals', and one in ten was off by a factor of 2. None of those was a metal or a magnet, or held hydrogen."}, "notes": ["The conductivity is a mean over directions, for the perfect lattice as it is at 0 K, whether or not that survives to this temperature.", "The force constants were fitted to the forces in 34 randomly displaced supercells, with Born charges found by perturbation theory with PBEsol+U, on the crystal as relaxed in that, with a U of 3.32 eV on Co.", "The strongest bonds set the cubic forces' share, which says little of a loosely held atom.", "The carriers' medians are weighted by the heat that each mode carries, and that of the free path needn't be the product of the other two. These medians follow whichever modes still carry the heat, so more scattering can raise them.", "Branches are counted from the lowest at each wavevector.", "The phonons' mesh has 405 wavevectors, and a listed mode's share of the heat is that of all its equivalent wavevectors together. The modes nearest Γ also stand for the longer waves that the mesh misses, so their shares, and those of the lowest frequencies, depend on the mesh.", "Tunnelling between branches is in the conductivity, and is left out of the shares of the heat and of the medians.", "The grains' walls are taken to scatter every phonon. The values by axis within one grain have the bulk crystal's tunnelling.", "The heat capacity and the diffusivity too are the vibrations' alone.", "Wavevectors q are in the reciprocal axes of the conventional cell.", "The values leave out spin–orbit coupling.", "The remaining notes are on the crystal's structure and ground state.", "In our tests on oxides, the gap in r²SCAN with a U missed measured ones by 0.5 eV on average, and was about as often too wide as too narrow.", "r²SCAN+U can choose the wrong magnetic order, or give one to a crystal that really has none."], "values": {"conductivity_W_per_m_K": 6.2, "conductivity_by_axis_W_per_m_K": {"a": 6.4, "b": 6.4, "c": 5.8}, "isotopically_pure_conductivity_W_per_m_K": 6.2, "conductivity_in_100_nm_grains_W_per_m_K": 4.5, "conductivity_by_axis_within_one_100_nm_grain_W_per_m_K": {"a": 4.9, "b": 4.9, "c": 3.9}, "frequency_below_which_heat_is_carried_in_100_nm_grains_cm-1": {"50%": 92, "90%": 284}, "percent_of_heat_by_the_lowest_three_branches_in_100_nm_grains": 33, "lattice_thermal_diffusivity_mm2_per_s": 2.2, "isochoric_heat_capacity_MJ_per_m3_K": 2.75, "heat_carriers": {"median_free_path_nm": 18, "median_speed_km_per_s": 2.8, "median_lifetime_ps": 5.8, "percent_of_heat_capacity_that_carries_half_the_heat": 1.4}, "frequency_below_which_heat_is_carried_cm-1": {"50%": 72, "90%": 252}, "percent_of_heat_by_frequency_cm-1": {"0 to 50": 33, "50 to 100": 35, "100 to 150": 11, "150 to 200": 7, "200 to 250": 5, "250 to 300": 4, "300 to 350": 1, "over 350": 4}, "percent_of_heat_by_branch": {"1": 17, "2": 11, "3": 15, "4": 12, "5": 17, "6": 1, "7 to 54": 27}, "modes_that_carry_the_most_heat": [{"branch": 1, "at": "q = (1/9, 0, 0)", "equivalent_wavevectors": 4, "frequency_cm-1": 24, "speed_km_per_s": 3.1, "lifetime_ps": 110, "percent_of_heat": 6.9}, {"branch": 5, "at": "q = (1/9, 0, 1/5)", "equivalent_wavevectors": 8, "frequency_cm-1": 66, "speed_km_per_s": 5.9, "lifetime_ps": 13, "percent_of_heat": 5.1}, {"branch": 5, "at": "q = (0, 0, 1/5)", "equivalent_wavevectors": 2, "frequency_cm-1": 50, "speed_km_per_s": 6.7, "lifetime_ps": 31, "percent_of_heat": 4.3}, {"branch": 2, "at": "q = (0, 0, 1/5)", "equivalent_wavevectors": 2, "frequency_cm-1": 23, "speed_km_per_s": 2.8, "lifetime_ps": 110, "percent_of_heat": 2.8}, {"branch": 1, "at": "q = (0, 0, 1/5)", "equivalent_wavevectors": 2, "frequency_cm-1": 23, "speed_km_per_s": 2.8, "lifetime_ps": 110, "percent_of_heat": 2.8}, {"branch": 1, "at": "q = (1/9, 1/9, 0)", "equivalent_wavevectors": 4, "frequency_cm-1": 25, "speed_km_per_s": 2.1, "lifetime_ps": 110, "percent_of_heat": 2.8}, {"branch": 2, "at": "q = (1/9, 0, 0)", "equivalent_wavevectors": 4, "frequency_cm-1": 37, "speed_km_per_s": 4.6, "lifetime_ps": 16, "percent_of_heat": 2.2}, {"branch": 2, "at": "q = (1/9, 1/9, 0)", "equivalent_wavevectors": 4, "frequency_cm-1": 34, "speed_km_per_s": 2.8, "lifetime_ps": 48, "percent_of_heat": 2.2}], "heat_capacity_weighted_anharmonic_linewidth_percent_of_frequency": 3.1, "cubic_forces_at_classical_thermal_displacements_percent_of_harmonic": 14, "four_phonon_percent_of_heat_carrying_phonons_scattering": 14, "tunnelling_percent_of_conductivity": 10}, "structure": {"cell": {"a": 4.749, "c": 9.162}, "sites": [["Co", "2a", 0, 0, 0], ["Ta", "4e", 0, 0, 0.331], ["O", "4f", 0.3114, 0.3114, 0], ["O", "8j", 0.2954, 0.2954, 0.3231]], "relaxed_in": "r²SCAN+U (U = 2.3 eV on Co)", "starting_structure": "a measured one from the Crystallography Open Database"}, "ground_state": {"method": "r²SCAN+U", "program": "dft", "energy_above_hull_meV_per_atom": 0, "magnetic_order": "antiferromagnetic"}, "notes_on_the_results": {"notes": ["The forces are those of the antiferromagnetic state that was calculated, at 0 K. Its spins or orbitals then have less symmetry than the crystal, so the fit averages the force constants over their domains, and misses the harmonic forces by 0.6%. Heat that the spins carry is left out, and so is their scattering of phonons. That scattering would lower the lattice's part, above all where the spins are disordered. In our test at 300 K, MnF₂, MnO and MnTe, and NiO and Fe₂O₃ with a U, came out at 0.7 to 1.4 times their measured conductivities, but Cr₂O₃ at 3.4 times.", "The conductivity would be 21% higher without four-phonon scattering, and unchanged in the relaxation-time approximation.", "Our own correction for the longest sound waves, which phono3py's mesh samples poorly, gives 12% of the conductivity.", "Tunnelling isn't calculated again for the mean values without four-phonon scattering, with one isotope of each element and in grains, but is held at 0.60 W/(m K).", "By the fitted force constants, the lowest optical mode at Γ is 40 cm⁻¹, moving the atoms mostly perpendicular to c, with 99% of its kinetic energy on Ta; and the lowest mode of the waves that double the cell, at Z, is 39 cm⁻¹, moving the atoms mostly perpendicular to c, with 90% of its kinetic energy on Ta. Under 40 cm⁻¹ the fit can be off by tens of cm⁻¹, and can hide a weak instability. But a separate calculation by frozen waves gave 28 cm⁻¹ for the lowest mode of the waves that double the cell. So at least one of the two calculations is off there, and the conductivity may be too.", "A separate calculation of its harmonic spectrum, by frozen waves, found no imaginary mode at its own wavevectors."]}, "run_times": {"this_property": ["Drawing of randomly displaced supercells: 4 s on 4 vCPUs (Intel Xeon).", "r²SCAN+U single point, 38 runs (spin-polarised): from 53 s (180 atoms, 1 k-point) to 3.5 min (180 atoms, 4 k-points) on 16 vCPUs (AMD EPYC), summing to 71 min.", "PBEsol+U single point, 2 runs (36 atoms, 24 k-points, spin-polarised): 26 to 38 s each on 4 vCPUs (AMD EPYC).", "PBEsol+U single point (36 atoms, 90 k-points, spin-polarised): 42 s on 16 vCPUs (Intel Xeon).", "PBEsol+U search for the lowest filling of the orbitals (36 atoms, 12 k-points, spin-polarised, light settings): 2.7 min on 4 vCPUs (AMD EPYC).", "PBEsol+U relaxation (36 atoms, 24 k-points, spin-polarised, 6 steps): 20 s on 16 vCPUs (AMD EPYC).", "PBEsol+U single point with band energies, 3 runs (36 atoms, 90 k-points, spin-polarised): from 30 s (bands at 14 k-points) to 60 s (bands at 55 k-points) on 16 vCPUs, summing to 2.5 min.", "PBEsol+U DFPT permittivity and Born charges with their ground state (36 atoms, 32 k-points, 32-point k-mesh for the field's response in a reduced basis, spin-polarised): 8.7 min on 16 vCPUs (AMD EPYC).", "phono3py and FourPhonon, phonon Boltzmann transport with three-phonon scattering and randomly sampled four-phonon processes, after a fit of force constants to given forces (18 atoms, 405 three-phonon q-points): 2.6 min on 16 vCPUs (AMD EPYC).", "Together these used 23 vCPU-hours."]}}